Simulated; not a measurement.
{"formula": "MgH2", "space_group": "Pbcn", "property": "spin–orbit splittings at the band edges", "method": {"name": "r²SCAN with spin–orbit coupling", "program": "dft", "known_error": "In our tests on 11 semiconductors with no atom heavier than tellurium, r²SCAN's split-off energies were typically 5% under the measured ones (in Carrier and Wei, arXiv:cond-mat/0403409), while its gaps are usually too narrow, and its spin splittings have had only one test against measurement (Sakano et al., arXiv:1205.3005)."}, "notes": ["The bands, and so the gap, were made self-consistent with spin–orbit coupling, with no atom moved.", "The crystal has an inversion, which with time reversal keeps every level twofold, so no band's spins are split.", "Coordinates of k are in the reciprocal axes of the conventional cell.", "The remaining notes are on the crystal's structure and ground state.", "The gap in r²SCAN is typically 20 to 30% too narrow, by our tests."], "structure": {"cell": {"a": 4.475, "b": 5.403, "c": 4.904}, "sites": [["Mg", "4c", 0, 0.1658, 0.25], ["H", "8d", 0.228, 0.11, 0.5804]], "relaxed_in": "r²SCAN", "starting_structure": "a calculated one from the Materials Project"}, "values": {"r²SCAN_gap_without_the_coupling_eV": 4.29, "r²SCAN_gap_with_the_coupling_eV": 4.29, "valence_top_at": "Γ", "conduction_bottom_at": "near k = (0.35, 0, 0)", "valence_spin_splitting_meV": 0, "valence_spin_splitting_coefficient_α_eV_Å": 0, "conduction_spin_splitting_meV": 0, "conduction_spin_splitting_coefficient_α_eV_Å": 0}, "ground_state": {"method": "r²SCAN", "program": "dft", "energy_above_hull_meV_per_atom": 0, "magnetic_order": "none"}, "notes_on_the_results": {"notes": ["Without the coupling, neither edge is a threefold level that lies clear of the other bands, so no split-off energy is given.", "The remaining notes are on the crystal's structure and ground state.", "The crystal's relaxation began in space group Pca2_1 with 12 atoms in the primitive cell, and ended within 0.03 Å of the higher symmetry of space group Pbcn."]}, "run_times": {"this_property": ["r²SCAN+SOC single point with band energies (12 atoms, 96 k-points, with a search for the band edges over many further k-points): 5 s on 16 vCPUs (AMD EPYC)."]}}